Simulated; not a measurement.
{"formula": "BaAg3Ga2", "space_group": "Cmcm", "property": "plasma frequency and Fermi velocity", "method": {"name": "r²SCAN", "program": "The DFT code and BoltzTraP2 26.3.1", "known_error": "In our tests on 28 metals, its plasma frequencies missed the measured ones by 13% in the median and were mostly too high, most of all in the magnets Fe and FeSn, at 1.7 and 2.6 times the measured."}, "notes": ["BoltzTraP2 interpolated the bands from 2385 irreducible k-points. The sums over the Fermi surface are at 300 K, without spin–orbit coupling. The plasma frequency is Drude's, unscreened. All electrons are taken to have one mean free path λ, which isn't calculated. Correlations that make electrons heavier are left out."], "structure": {"cell": {"a": 10.995, "b": 8.822, "c": 5.512}, "sites": [["Ba", "4c", 0, 0.1758, 0.25], ["Ag", "4c", 0, 0.5649, 0.25], ["Ag", "8g", 0.196, 0.7752, 0.25], ["Ga", "8e", 0.2927, 0, 0]], "relaxed_in": "r²SCAN", "starting_structure": "a calculated one from the Alexandria database"}, "values": {"plasma_frequency_eV": 3.48, "rms_fermi_velocity_1e5_m_per_s": 4.81, "resistivity_times_mean_free_path_1e-16_ohm_m2": 22.0, "lowest_plasma_frequency_eV": 3.0, "highest_plasma_frequency_eV": 4.22, "resistivity_times_mean_free_path_along_best_axis_1e-16_ohm_m2": 17.1, "resistivity_times_mean_free_path_along_worst_axis_1e-16_ohm_m2": 26.1}, "ground_state": {"method": "r²SCAN", "program": "dft", "energy_above_hull_meV_per_atom": 26, "magnetic_order": "none"}, "notes_on_the_results": {"notes": ["The plasma frequency is 4.22 eV along c, 3.08 along b and 3.00 along a, with a root mean square of 3.48. On their own k-mesh, these sums have 0.45 states per eV and atom at the Fermi level.", "The resistivity times λ is 17.1 × 10⁻¹⁶ Ω m² along c, 25.1 along b and 26.1 along a, with a harmonic mean of 22.0."]}, "run_times": {"this_property": ["r²SCAN single point with band energies, 11 runs (12 atoms, 180 k-points): from 17 s (bands at 58 k-points) to 38 s (bands at 320 k-points) on 16 vCPUs, summing to 5.1 min.", "BoltzTraP2, band interpolation and Boltzmann transport, 5 runs (12 atoms, 6 bands): from 3 s (58 irreducible k-points) to 32 s (2,385 irreducible k-points) on 4 vCPUs (AMD EPYC), summing to 48 s.", "Together these used 85 vCPU-minutes."]}}